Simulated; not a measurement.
{"formula": "C14H17BrN2", "space_group": "P2_1", "property": "band gap", "method": {"name": "HSE06, without phonons or spin–orbit coupling, but for the values that name the coupling", "program": "dft", "known_error": "In our tests on crystals of molecules or rare-gas atoms, HSE06's gap was 2 to 4.6 eV narrower than our G₀W₀'s and 3.8 narrower than one measured band gap, though 0.3 above one edge of absorption."}, "notes": ["Coordinates of k are in the reciprocal axes of the conventional cell."], "structure": {"cell": {"a": 6.092, "b": 7.743, "c": 13.931, "beta": 96.41}, "sites": [["C", "2a", -0.0087, 0, 0.0805], ["C", "2a", 0.0686, 0.9848, 0.178], ["C", "2a", 0.1313, 0.9658, 0.0103], ["C", "2a", 0.2824, 0.5146, 0.2321], ["C", "2a", 0.2865, 0.9356, 0.2064], ["C", "2a", 0.2891, 0.904, 0.7111], ["C", "2a", 0.3108, 0.7511, 0.3551], ["C", "2a", 0.3474, 0.9136, 0.0381], ["C", "2a", 0.3704, 0.3784, 0.184], ["C", "2a", 0.378, 0.9246, 0.3119], ["C", "2a", 0.3769, 0.0416, 0.6635], ["C", "2a", 0.4079, 0.5979, 0.3083], ["C", "2a", 0.4144, 0.8233, 0.7878], ["C", "2a", 0.4234, 0.898, 0.1355], ["H", "2a", 0.0398, 0.5147, 0.7673], ["H", "2a", 0.0729, 0.9803, 0.9344], ["H", "2a", 0.1144, 0.5576, 0.2109], ["H", "2a", 0.1772, 0.541, 0.9413], ["H", "2a", 0.1305, 0.7411, 0.3469], ["H", "2a", 0.1227, 0.8606, 0.6869], ["H", "2a", 0.1563, 0.0622, 0.385], ["H", "2a", 0.2706, 0.3132, 0.1255], ["H", "2a", 0.2804, 0.8417, 0.4919], ["H", "2a", 0.2747, 0.1042, 0.6046], ["H", "2a", 0.3455, 0.1809, 0.3423], ["H", "2a", 0.3469, 0.6346, 0.4908], ["H", "2a", 0.3462, 0.7165, 0.8251], ["H", "2a", 0.4078, 0.3568, 0.8429], ["H", "2a", 0.4569, 0.8864, 0.9838], ["H", "2a", 0.4412, 0.4238, 0.6845], ["H", "2a", 0.4573, 0.2882, 0.522], ["N", "2a", 0.3184, 0.0655, 0.3735], ["N", "2a", 0.378, 0.7538, 0.4613], ["Br", "2a", 0.1163, 0.407, 0.5076]], "relaxed_in": "r²SCAN+rVV10", "starting_structure": "a measured one from the Crystallography Open Database"}, "values": {"band_gap_eV": 4.75, "gap_type": "direct", "valence_top_at": "Γ", "conduction_bottom_at": "Γ", "least_direct_gap_eV": 4.75, "band_gap_with_spin_orbit_eV": 4.69}, "ground_state": {"method": "r²SCAN+rVV10", "program": "dft", "energy_above_hull_meV_per_atom": 138, "band_gap_eV": 3.92, "magnetic_order": "none"}, "notes_on_the_results": {"notes": ["The valence bands are as high at the zone-boundary point k = (0, 0, 0.5), to within 0.01 eV.", "The gap with spin–orbit coupling is HSE06's, less the 0.06 eV that the coupling takes from the gap in r²SCAN on this structure.", "The remaining notes are on the crystal's structure and ground state.", "Its volume ends 6% smaller than in the measured structure from which it began. The calculation leaves out thermal and zero-point expansion."]}, "run_times": {"this_property": ["HSE06 single point with band energies (68 atoms, 12 k-points, bands at 6 k-points): 18 s on 32 vCPUs (AMD EPYC).", "r²SCAN single point, 2 runs (68 atoms): 12 s (16 k-points) and 17 s (60 k-points) on 16 vCPUs (AMD EPYC).", "r²SCAN single point with band energies, 2 runs (68 atoms, 16 k-points): 22 s (bands at 16 k-points) and 31 s (bands at 55 k-points) on 16 vCPUs.", "r²SCAN+SOC single point with band energies (68 atoms, 16 k-points, with a search for the band edges over many further k-points): 2.0 min on 16 vCPUs (AMD EPYC).", "Together these used 63 vCPU-minutes.", "Of these, the runs added for a study of the band edges with spin–orbit coupling (methods run: r²SCAN, r²SCAN+SOC) used 54 vCPU-minutes.", "A calculation may also rest on runs that weren't added for it."]}}